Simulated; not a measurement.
{"formula": "RbTiO(AsO4)", "space_group": "Pna2_1", "property": "the electronic and static permittivities, Born charges and optical vibrations at Γ", "method": {"name": "the dielectric response, starting from the crystal as relaxed in r²SCANh", "program": "our DFT code", "run_in": "r²SCANh", "as_run": ["Our DFT code calculated the response to a field and the vibrations at Γ by perturbation theory in r²SCANh, for the relaxed crystal. The force constants come from a coarser k-mesh than usual, and are corrected by the change that r²SCAN shows between the two."], "by_quantity": ["birefringence: r²SCANh, of the electrons alone, at long wavelengths; in size", "refractive index: r²SCANh, of the electrons alone, at long wavelengths"], "in_general": "Perturbation theory gives the electronic permittivity and, except in most magnets, the Born charges. Where it can't take the ground state's functional, another stands in. Harmonic vibrations give the ions' part. Against measurements, r²SCAN's electronic permittivity was typically 5% off (HSE06's 2%), at worst 31% high or 66% low, and the top frequency 3%. Across 120 crystals, r²SCAN's static permittivity was typically 4% off below 20, and 21% above. Our DFT code gives the electrons' response and force constants. A repeat uses VASP. Our own scripts take slopes where runs give only forces or Berry phases, impose symmetry and sum rules, find the modes, and apply Gonze and Lee's formulas."}, "notes": ["Our DFT code calculated the response to a field and the vibrations at Γ by perturbation theory in r²SCANh, for the relaxed crystal. The force constants come from a coarser k-mesh than usual, and are corrected by the change that r²SCAN shows between the two."], "values": {"electronic_permittivity": 3.37, "static_permittivity": 16.9, "refractive_index": 1.835, "birefringence": 0.092, "lowest_optical_vibration_at_Γ_in_cm⁻¹": 43, "highest_vibration_at_Γ_without_the_longitudinal_shift_in_cm⁻¹": 957, "highest_vibration_at_Γ_with_the_longitudinal_shift_in_cm⁻¹": 958}, "structure": {"cell": {"a": 13.238, "b": 6.678, "c": 10.735}, "sites": [["Rb", "4a", 0.1096, 0.1922, 0], ["Rb", "4a", 0.1181, 0.7821, 0.2477], ["Ti", "4a", 0.1281, 0.5046, 0.5683], ["Ti", "4a", 0.2476, 0.7658, 0.8188], ["As", "4a", 0.0004, 0.3312, 0.3132], ["As", "4a", 0.1799, 0.0065, 0.5603], ["O", "4a", 0.0109, 0.5372, 0.6801], ["O", "4a", 0.0129, 0.4919, 0.4302], ["O", "4a", 0.1003, 0.8207, 0.8346], ["O", "4a", 0.1047, 0.1896, 0.2924], ["O", "4a", 0.1078, 0.2061, 0.5925], ["O", "4a", 0.11, 0.8052, 0.5246], ["O", "4a", 0.218, 0.5617, 0.6825], ["O", "4a", 0.2179, 0.4499, 0.4331], ["O", "4a", 0.2416, 0.5446, 0.9381], ["O", "4a", 0.2429, 0.4613, 0.1815]], "relaxed_in": "r²SCANh", "starting_structure": "a measured one from the Crystallography Open Database"}, "notes_on_the_results": {"notes": ["Electronic permittivity ε∞, with the ions held: 3.24 along a, 3.28 along b and 3.58 along c, with a mean of 3.37. Well below the gap and above the vibrations, the mean gives a refractive index of 1.835, and the birefringence is 0.092.", "Born charges in e, as means over directions, with their range over an element's sites: Rb +1.27 to +1.28, Ti +5.56 to +5.87, As +3.87 to +3.94, O −2.76 to −1.95.", "Static permittivity, with the ions free and the cell held: 12.4 along a, 14.4 along b and 24.0 along c, with a mean of 16.9. Of the 13.6 that the ions add to the mean, 0.86 comes from the vibration at 175 cm⁻¹ (kinetic energy 57% O, 27% Ti and 15% As). The lowest vibration that adds 0.1 or more is at 43 cm⁻¹ (39% Rb, 32% O, 14% Ti and 14% As), and adds 0.29. The polar vibrations' mean frequency, weighted by what each adds and taken over inverse squares, is 139 cm⁻¹.", "Optical vibrations at Γ, without the longitudinal shift, run from 43 to 957 cm⁻¹, and number 189. The lowest one's kinetic energy is 39% Rb, 32% O, 14% Ti and 14% As, and the highest one's 85% O and 11% As. With the field that a long polar wave brings, the highest frequency in any direction is 958 cm⁻¹."]}, "run_times": {"this_calculation": ["Our DFT code, r²SCANh DFPT Γ-point phonons with their ground state (64 atoms, 4 k-points): 6.3 h on 32 vCPUs (Intel Xeon).", "Our DFT code, r²SCAN DFPT Γ-point phonons with their ground state, 2 runs (64 atoms): 3.0 min (4 k-points) and 9.3 min (12 k-points) on 16 vCPUs.", "Our DFT code, r²SCANh single point (64 atoms, 4 k-points): 85 s on 16 vCPUs (Intel Xeon).", "Our DFT code, r²SCANh DFPT permittivity and Born charges with their ground state (64 atoms, 4 k-points): 19 min on 32 vCPUs (Intel Xeon).", "Together these used 216 vCPU-hours."]}}